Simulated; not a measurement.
{"formula": "CaYS2", "space_group": "P6_3/mmc", "property": "optical response and colour of a metal", "method": {"name": "r²SCAN", "program": "dft", "known_error": "In our tests on 21 metals, its reflectance near 633 nm missed the measured one by 4 percentage points in the median, but by 19 to 28 in copper, TiN and AuAl₂, and in an earlier test by 38 in VN."}, "notes": ["The spectrum is that of independent particles, without local fields or spin–orbit coupling. The free electrons' damping isn't calculated, but taken as 0.1 eV. The transitions between bands are smeared by 0.1 eV, and their lifetimes, which would smooth peaks and dips, are left out.", "A reflectance is a flat surface's at normal incidence, and the colour is that of its mirror reflection in daylight. They and ε are means over polarisations. The film is free-standing and has that mean ε, and the sunlight is AM1.5G. The sphere is far smaller than the wavelength, and a value for a range is a mean over photon energy. The dip is the lowest clear local minimum from 390 to 750 nm, and its place is only rough.", "The lowest plasmon is taken as the first energy at which ε₁ rises through zero with an ε₂ under 2, or under 5 if that zero is sharp. The strongest peak of energy loss can lie far higher."], "caution": "The crystal's structure or ground state is in some doubt; see the notes after the results.", "structure": {"cell": {"a": 3.907, "c": 13.364}, "sites": [["Ca", "2c", "1/3", "2/3", 0.25], ["Y", "2a", 0, 0, 0], ["S", "4f", "1/3", "2/3", 0.6198]], "relaxed_in": "r²SCAN", "starting_structure": "a calculated one from the Alexandria database"}, "values": {"unscreened_plasma_energy_of_free_electrons_eV": 4.04, "least_unscreened_plasma_energy_over_polarisations_eV": 3.89, "polarisation_of_plasmon_and_onset": "none, as they are those of the mean ε", "lowest_plasmon_eV": 2.09, "interband_onset_eV": null, "width_of_clear_window_above_plasmon_eV": 0.0, "reflectance_percent": {"450 nm": 7, "550 nm": 17, "633 nm": 28, "650 nm": 29}, "permittivity_at_633_nm": {"ε1": -0.55, "ε2": 2.2}, "dip_in_reflectance": {"wavelength_nm": 480, "reflectance_percent": 6}, "interband_ε2": {"0.5 eV": 18, "0.75 eV": 14, "1 eV": 4.5, "1.25 eV": 2.7, "1.5 eV": 2.3, "2 eV": 2.0, "3 eV": 0.83, "5 eV": 3.3}, "plasmonic_quality_−ε1/ε2_at_633_nm": 0.25, "colour_CIELAB": {"L*": 49, "a*": 15, "b*": 31, "C*": 34}, "sunlight_absorbed_by_an_opaque_piece_percent": 54, "daylight_through_a_10_nm_film_percent": 83, "width_of_hyperbolic_range_eV": 0.0, "absorption_of_a_small_sphere_in_water_um2_per_um3": {"400 to 700 nm": 19, "700 to 1350 nm": 29}, "mean_interband_ε2_from_800_to_2500_nm": 7.4}, "ground_state": {"method": "r²SCAN", "program": "dft", "energy_above_hull_meV_per_atom": 73, "magnetic_order": "none"}, "notes_on_the_results": {"notes": ["The free electrons' plasma energy is 4.04 eV (4.1 across c and 3.9 along c). With the transitions between bands, the lowest plasmon lies at 2.09 eV, where the mean ε₁ rises through zero and ε₂, with the free electrons' part, is 2.0. By axis, the lowest plasmons are: 2.28 eV across c and 1.79 eV along c.", "The mean ε₂ of the transitions between bands is already over 1 at 0.3 eV, the lowest energy that is looked at, so no onset is given. But it falls under 1 higher up. Counting only energies below 5 eV, it stays there longest from 2.73 eV, and that stretch ends at 3.82 eV. It is over 1 at the plasmon, so no clear window, in which it would stay under 1, opens there.", "At 633 nm, by axis, ε is −1.5 + 2.7i across c and 1.3 + 1.3i along c. Depending on the polarisation, it reflects 39% across c and 6% along c, a contrast of 33 points.", "Between 0.5 and 5 eV, a small sphere of it in water absorbs with its most prominent peak at 1.51 eV, where its cross-section for each volume is 71 μm² per μm³ and ε is −3.3 + 1.3i for the polarisation that absorbs most. The sphere's plasmon needs ε₁ near −3.5 and a small ε₂.", "From 1.80 eV to 2.27 eV, ε₁ is negative for one polarisation and positive for another. But to count as hyperbolic it has to be larger in size than ε₂ in both, and no such range is 0.05 eV wide. Within that stretch it comes nearest at 1.88 eV, where ε is −1.8 + 3.1i across c and 0.78 + 1.1i along c.", "The remaining notes are on the crystal's structure and ground state.", "Another structure of this formula, one from Alexandria in space group R-3m, lies 54 meV per atom below the crystal."]}, "run_times": {"this_property": ["r²SCAN single point with independent-particle optics (8 atoms, 484 k-points, 105 bands, k·p interpolation between the k-points): 66 s on 4 vCPUs (Intel Xeon)."]}}